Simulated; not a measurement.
{"title": "The residual resistivity of HfSi2 (C49) with a long-range order of 0.76", "composition, at.%": {"Hf": 33.3, "Si": 66.7}, "the perfect crystal": "HfSi2 (C49), Cmcm (63)", "series": ["The residual resistivity of HfSi2 (C49) as it loses its order", "The residual resistivity of silicides with a long-range order of about 0.75"], "method": "The Kubo–Greenwood formula, summed by our own script on the levels and velocities of plane-wave PAW DFT in VASP 6.6.1, in r²SCAN, PBEsol and LDA, all on structures that PBEsol relaxed at 400 eV on 2×2×2 k-points. Each method has one self-consistent run on each cell, on 8 other inequivalent k-points, at 400 eV, with a Gaussian smearing of 0.1 eV and the PBE PAW datasets Si and Hf_pv. The runs have no spin, and no moments were tried. A periodic cell conducts perfectly by itself, so each one's conductivity, as a mean over directions, was summed with an added scattering rate η of 0.1 to 0.5 eV (a Lorentzian's half width), and fitted to 1/(ρ + aη) + cη. The result is the cells' mean ρ, and the extrapolation is our own. The atoms are at rest, so it leaves out phonons, as well as grain boundaries, surfaces, spin–orbit coupling and localisation beyond the cell.", "structures found by": "Three supercells of different shapes each had 68 Hf and 136 Si sites. In each, 11 random atoms of each element swapped places. The long-range order is 1 less the shares of each element's sites that hold the other, so that 0 is random. Each cell was shaken and relaxed on the learned potential PET-MAD, and PBEsol then relaxed its atoms and its cell. The disorder is frozen in, and wasn't annealed. We didn't calculate whether the crystal would hold so much, or would hold it in this form, so a real film may instead have other defects, clusters or a second phase.", "our tests": "We compared about 680 of our results with about 3 defects for each 100 sites, in PBEsol, with the dilute limit by another method and program, which they needn't match exactly. In hosts with ample carriers, about 530 defects with no spin gave a median of 0.99 times that limit, with four fifths between 0.78 and 1.22 times, and all between 0.3 and 2.5. Another 70 weak scatterers, whose limit is under 5 µΩ·cm, gave 0.8 to 2.3 times, and 34 that were run with spin 0.2 to 1.9. In semimetals and other hosts with few carriers, 46 gave 0.1 to 3.3 times. That leaves out the cases that we call unresolved and ten whose guests lay in another place, and no larger amount was compared. The functionals share these errors, so their spread is no bound on them.", "lab check": "This method narrowly passed its lab check on crystals. r²SCAN (or PBEsol, for three with moments) was off by a factor of 1.32 on average, where our limit for passing is 1.35, against the measured residual resistivities of 21 crystals with 2 to 26% of vacancies or solutes. It gave 0.6 to 1.3 times the measured value, but 3.5 times for one nitride whose perfect crystal is unstable. It put in the right order all ten pairs that differ only in amount, and whose measured values differ by over 20%. None had interstitials or exchanged atoms, and none was of NiAl, TiN, Ru, Mo, Rh or Ir.", "doubts": ["Some of these results are doubtful; see the notes after them."], "results": {"r²SCAN": {"the residual resistivity, in µΩ·cm": 175, "the same from each cell alone, µΩ·cm": [174, 185, 166], "the same from η of 0.2 to 0.6 eV, µΩ·cm": 175, "the same for the perfect crystal, which should give zero, µΩ·cm": 4.5, "states at the Fermi level, per eV and atom": 0.3, "the perfect crystal's states there": 0.21, "energy over the perfect crystal, eV per atom": 0.233}, "PBEsol": {"the residual resistivity, in µΩ·cm": 168, "the same from each cell alone, µΩ·cm": [166, 179, 159], "the same from η of 0.2 to 0.6 eV, µΩ·cm": 168, "the same for the perfect crystal, which should give zero, µΩ·cm": 5.2, "states at the Fermi level, per eV and atom": 0.33, "the perfect crystal's states there": 0.23, "energy over the perfect crystal, eV per atom": 0.22}, "LDA": {"the residual resistivity, in µΩ·cm": 169, "the same from each cell alone, µΩ·cm": [167, 180, 161], "the same from η of 0.2 to 0.6 eV, µΩ·cm": 169, "the same for the perfect crystal, which should give zero, µΩ·cm": 5.3, "states at the Fermi level, per eV and atom": 0.33, "the perfect crystal's states there": 0.23, "energy over the perfect crystal, eV per atom": 0.227}}, "the methods' range, as % of their mean": 4, "each element's rough share of the states at the Fermi level within the atoms' spheres, in r²SCAN, %": {"Hf": 69, "Si": 31}, "the relaxed cells, in PBEsol": {"density, g/cm³": 7.95, "the perfect crystal's density, g/cm³": 8.17, "swelling over the perfect crystal with as many sites, % by volume (unsure by 0.5 points or more)": 2.8, "the largest principal strain of any cell against the perfect crystal, at equal volumes, % (unsure by up to 2 points)": 2.9, "rms move of the atoms from their sites, Å": 0.39, "shortest and typical distance from an atom of the first element to the nearest of the second, Å": {"Hf–Hf": [2.7, 3.19], "Hf–Si": [2.51, 2.65], "Si–Si": [2.26, 2.43]}}, "the first cell": {"vectors, Å": [[-0.04, -14.12, 0.004], [3.708, 0.015, -14.755], [15.066, 0.039, 3.747]], "atoms, Å": [["Si", 5.38, -10.57, -11.86], ["Si", 5.62, -3.54, -13.75], ["Si", 5.18, -13.32, -13.99], ["Si", 5.57, -0.61, -12.07], ["Si", 4.4, -2.02, -6.34], ["Si", 3.91, -3.71, -4.44], ["Si", 3.74, -10.42, -6.29], ["Si", 3.8, -3.53, -0.84], ["Si", 3.94, -10.51, -2.78], ["Si", 3.82, -6.36, -2.65], ["Si", 3.85, -8.0, -0.86], ["Si", 7.89, -1.57, -13.03], ["Si", 7.43, -3.6, -11.87], ["Si", 6.94, -10.53, -13.86], ["Si", 7.52, -6.37, -13.74], ["Si", 7.58, -8.33, -11.95], ["Si", 5.63, -10.43, -8.24], ["Si", 5.57, -3.57, -10.14], ["Si", 5.59, -13.1, -10.15], ["Si", 5.29, -0.64, -8.25], ["Si", 5.67, -10.43, -4.55], ["Si", 5.86, -3.88, -6.39], ["Si", 5.42, -13.11, -6.34], ["Si", 5.44, -0.59, -4.55], ["Si", 5.67, -3.51, -2.69], ["Si", 5.56, -13.02, -2.54], ["Si", 5.52, -0.61, -0.78], ["Si", 9.07, -10.56, -12.46], ["Si", 5.61, -3.53, 1.01], ["Si", 5.67, -12.98, 0.87], ["Si", 9.47, -0.23, -11.91], ["Si", 7.42, -3.44, -8.3], ["Si", 7.55, -6.54, -10.21], ["Si", 7.52, -8.28, -8.36], ["Si", 7.52, -3.48, -4.56], ["Si", 7.51, -10.42, -6.34], ["Si", 7.9, -6.4, -6.51], ["Si", 7.77, -7.83, -4.56], ["Si", 7.48, -3.38, -0.9], ["Si", 7.5, -10.5, -2.59], ["Si", 7.64, -6.18, -2.64], ["Si", 7.64, -7.67, -0.79], ["Si", 11.92, -12.05, -12.17], ["Si", 11.01, -3.44, -11.84], ["Si", 7.78, -10.32, 0.92], ["Si", 7.64, -5.96, 1.06], ["Si", 11.45, -7.7, -11.8], ["Si", 9.01, -5.33, -8.65], ["Si", 9.35, -10.58, -8.06], ["Si", 9.24, -3.37, -10.13], ["Si", 9.05, -13.08, -10.01], ["Si", 9.21, -0.68, -8.29], ["Si", 9.71, -8.29, -7.15], ["Si", 9.31, -10.44, -4.5], ["Si", 9.38, -3.52, -6.46], ["Si", 9.27, -13.28, -6.38], ["Si", 9.28, -0.81, -4.62], ["Si", 9.47, -10.43, -0.87], ["Si", 9.36, -3.35, -2.7], ["Si", 9.32, -13.3, -2.8], ["Si", 9.21, -0.82, -0.95], ["Si", 13.25, -6.11, -11.97], ["Si", 13.41, -10.15, -11.9], ["Si", 8.91, -3.55, 1.16], ["Si", 9.39, -13.61, 1.1], ["Si", 13.17, -1.34, -12.07], ["Si", 11.34, -3.47, -8.32], ["Si", 10.45, -11.12, -10.38], ["Si", 11.39, -5.83, -10.18], ["Si", 11.54, -7.62, -8.49], ["Si", 11.25, -3.4, -4.6], ["Si", 11.29, -10.49, -6.4], ["Si", 11.01, -6.03, -6.52], ["Si", 11.11, -7.72, -4.7], ["Si", 11.29, -3.36, -1.06], ["Si", 11.21, -10.51, -2.78], ["Si", 11.34, -6.16, -2.72], ["Si", 11.36, -7.6, -0.84], ["Si", 11.26, -1.27, 0.16], ["Si", 11.32, -10.49, 0.93], ["Si", 11.37, -6.11, 1.09], ["Si", 15.0, -7.94, -11.83], ["Si", 12.1, -9.49, -10.03], ["Si", 13.15, -10.58, -8.18], ["Si", 12.93, -13.43, -10.2], ["Si", 13.08, -0.86, -8.29], ["Si", 13.2, -10.58, -4.5], ["Si", 13.09, -3.4, -6.4], ["Si", 13.05, -13.26, -6.51], ["Si", 13.05, -0.62, -4.64], ["Si", 13.0, -10.49, -0.89], ["Si", 13.11, -3.38, -2.78], ["Si", 13.07, -13.07, -2.79], ["Si", 13.18, -0.51, -0.92], ["Si", 13.17, -10.63, 2.82], ["Si", 13.85, -3.17, 1.06], ["Si", 13.01, -12.9, 0.75], ["Si", 12.95, -0.95, 2.53], ["Si", 14.96, -3.43, -8.24], ["Si", 15.12, -10.51, -10.09], ["Si", 14.94, -6.24, -10.09], ["Si", 14.79, -7.95, -8.39], ["Si", 15.02, -3.4, -4.59], ["Si", 14.99, -10.56, -6.45], ["Si", 14.96, -6.3, -6.46], ["Si", 14.9, -7.79, -4.56], ["Si", 15.38, -13.48, -0.76], ["Si", 15.02, -3.3, -1.03], ["Si", 14.93, -6.08, -2.74], ["Si", 14.76, -7.59, -0.9], ["Si", 15.5, -1.52, 1.97], ["Si", 15.12, -3.63, 3.11], ["Si", 14.91, -10.88, 0.69], ["Si", 15.0, -6.08, 1.06], ["Si", 15.15, -7.83, 2.86], ["Si", 16.95, -10.53, -8.32], ["Si", 16.64, -3.47, -10.17], ["Si", 16.81, -13.36, -10.17], ["Si", 16.86, -0.71, -8.29], ["Si", 16.65, -10.44, -4.51], ["Si", 16.88, -3.44, -6.45], ["Si", 16.94, -13.58, -6.27], ["Si", 1.98, -10.45, -4.46], ["Si", 1.79, -3.69, -6.58], ["Si", 1.76, -13.5, -6.47], ["Si", 1.09, -8.65, -3.04], ["Si", 2.23, -9.91, -1.21], ["Si", 2.0, -3.49, -2.62], ["Si", 1.79, -13.86, -2.77], ["Si", 2.69, -1.24, -0.09], ["Si", 3.69, -3.6, -12.01], ["Si", 3.7, -6.19, -13.77], ["Si", 3.62, -7.81, -11.99], ["Si", 3.81, -3.73, -8.36], ["Si", 3.54, -10.5, -10.11], ["Si", 3.69, -6.47, -9.96], ["Hf", 5.6, -5.63, -11.92], ["Hf", 5.58, -8.27, -13.71], ["Hf", 3.6, -12.59, -4.53], ["Hf", 3.78, -5.87, -6.45], ["Hf", 3.55, -8.27, -4.46], ["Hf", 3.29, -12.59, -0.99], ["Hf", 3.89, -1.42, -2.53], ["Hf", 7.23, -12.67, -12.32], ["Hf", 5.89, -5.74, -8.39], ["Hf", 5.56, -8.47, -10.24], ["Hf", 5.81, -5.68, -4.38], ["Hf", 5.86, -8.33, -6.31], ["Hf", 5.68, -5.53, -0.82], ["Hf", 5.84, -8.38, -2.6], ["Hf", 5.5, -10.67, -0.5], ["Hf", 9.31, -5.57, -11.91], ["Hf", 5.89, -8.23, 1.06], ["Hf", 7.29, -12.64, -8.03], ["Hf", 7.3, -1.38, -10.12], ["Hf", 7.63, -10.72, -10.21], ["Hf", 7.42, -12.57, -4.54], ["Hf", 7.3, -1.43, -6.42], ["Hf", 7.74, -12.59, -0.82], ["Hf", 7.36, -1.32, -2.78], ["Hf", 7.31, -1.34, 0.97], ["Hf", 9.56, -8.52, -10.1], ["Hf", 9.42, -5.45, -4.46], ["Hf", 9.49, -5.37, -0.84], ["Hf", 9.49, -8.37, -2.65], ["Hf", 9.55, -8.26, 0.95], ["Hf", 11.16, -12.65, -8.2], ["Hf", 11.12, -1.39, -10.09], ["Hf", 11.14, -12.57, -4.64], ["Hf", 11.17, -1.38, -6.46], ["Hf", 11.09, -12.59, -0.91], ["Hf", 11.22, -1.29, -2.81], ["Hf", 14.88, -12.54, -11.92], ["Hf", 11.4, -3.35, 1.76], ["Hf", 13.13, -5.54, -8.09], ["Hf", 13.42, -3.91, -10.56], ["Hf", 13.1, -5.5, -4.62], ["Hf", 13.11, -8.46, -6.38], ["Hf", 13.17, -5.32, -0.8], ["Hf", 13.03, -8.44, -2.76], ["Hf", 13.27, -5.55, 2.9], ["Hf", 13.15, -8.42, 1.01], ["Hf", 14.97, -12.63, -8.3], ["Hf", 14.99, -1.32, -10.09], ["Hf", 15.0, -12.73, -4.75], ["Hf", 14.97, -1.36, -6.45], ["Hf", 14.81, -1.25, -2.8], ["Hf", 15.16, -11.28, -2.27], ["Hf", 14.76, -13.01, 2.55], ["Hf", 16.87, -5.56, -8.21], ["Hf", 16.88, -8.44, -10.09], ["Hf", 16.71, -5.6, -4.68], ["Hf", 16.7, -8.42, -6.53], ["Hf", 2.35, -1.45, -8.01], ["Hf", 1.72, -5.49, -4.47], ["Hf", 16.51, -8.43, -2.62], ["Hf", 2.13, -1.65, -4.8], ["Hf", 1.93, -5.59, -0.84], ["Hf", 3.56, -12.67, -11.91], ["Hf", 3.66, -1.5, -13.8], ["Hf", 4.15, -10.75, -14.26], ["Hf", 3.62, -12.48, -8.24], ["Hf", 3.82, -1.47, -10.4], ["Hf", 3.63, -8.47, -8.12]]}, "notes_on_the_results": {"doubts": ["In the relaxation up to 15% of a cell's atoms on sites moved by over 0.6 Å, so the lattice has partly rebuilt itself, and the name says only how it began."]}, "run_times": ["relaxations with the learned potential PET-MAD, and not DFT, 4 runs (204 atoms): 19 to 50 s each on 4 vCPUs (Intel Xeon).", "PBEsol relaxation, in VASP, 9 runs (204 atoms): 1,404 to 4,795 s each on 32 vCPUs (AMD EPYC, Intel Xeon).", "r²SCAN single point with optical matrix elements, in VASP, 6 runs (204 atoms): 1,703 to 4,352 s each on 32 vCPUs (AMD EPYC, Intel Xeon).", "PBEsol single point with optical matrix elements, in VASP, 6 runs (204 atoms): 1,110 to 2,127 s each on 32 vCPUs (AMD EPYC).", "LDA single point with optical matrix elements, in VASP, 6 runs (204 atoms): 1,046 to 2,749 s each on 32 vCPUs (AMD EPYC)."]}